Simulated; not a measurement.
{"series": "A molecule breaks one of a surface atom's bonds (the etchant: HX; the proton's relay: none; the surface: Si(100)-(2×1), with one H on each dimer atom; the site: 1; the bond: to *SiH (a dimer bond); the atom's end groups: X; the atom's bonds to the solid: 3)", "what_changes": "the halogen X", "about": "These values are gathered from the members' own records, and the series may have further members that aren't given here. A pair of members is compared in the methods that have both. The methods disagree on it if two put it in opposite orders, each by more than any stated margin, and it's otherwise too close to tell if one is within that margin. Signs are counted likewise. A percentage is null where the mean size is within the margin. Agreement between methods doesn't show that they're right.", "quantities": [{"quantity": "the reaction energy, in eV", "methods_and_checks": [{"for": ["F"], "about": "Plane-wave PAW DFT on slabs in the DFT code, with no zero-point terms. A learned potential proposed the structures, r²SCAN+rVV10 converged them, and any other method is a single point on those. Where 17 saddles from the same search were set against experiments, mostly for small molecules on silicon and metals, r²SCAN+rVV10's energy from the gas was off by 0.38 eV on average (70% of their mean size), and too low in 16. Against seven measured activation energies of eliminations from silanes, halodisilanes and germanes in the gas, r²SCAN+rVV10 with zero-point terms was off by 0.18 eV on average (8%), and missed our mark on the changes between like reactions (0.28 eV off, or about 100% of their mean size). On those molecules ωB97M-V (7%) and CCSD(T) (5%) met our marks. The highest step of one atom's removal didn't predict the measured activation energies of eight whole etches of Si and SiO₂, and missed our mark. Three of those, all by halogens or their atoms, had a stage for which no path to a stable product was found, and the other five were off by 0.8 eV on average (about 80%). RPBE has no dispersion term, so can put a state that dispersion binds, as it does a large adsorbed molecule, far too high. The methods' agreement is therefore also counted without it. A value “on a cluster” is a hybrid's on the slab, corrected to the named method on a cluster that is cut from it, and so isn't independent of that hybrid's."}, {"for": ["Cl"], "about": "Plane-wave PAW DFT on slabs in the DFT code, with no zero-point terms. A learned potential proposed the structures, r²SCAN+rVV10 converged them, and any other method is a single point on those. Where 17 saddles from the same search were set against experiments, mostly for small molecules on silicon and metals, r²SCAN+rVV10's energy from the gas was off by 0.38 eV on average (70% of their mean size), and too low in 16. Against seven measured activation energies of eliminations from silanes, halodisilanes and germanes in the gas, r²SCAN+rVV10 with zero-point terms was off by 0.18 eV on average (8%), and missed our mark on the changes between like reactions (0.28 eV off, or about 100% of their mean size). On those molecules ωB97M-V (7%) and CCSD(T) (5%) met our marks. The highest step of one atom's removal didn't predict the measured activation energies of eight whole etches of Si and SiO₂, and missed our mark. Three of those, all by halogens or their atoms, had a stage for which no path to a stable product was found, and the other five were off by 0.8 eV on average (about 80%). RPBE has no dispersion term, so can put a state that dispersion binds, as it does a large adsorbed molecule, far too high. The methods' agreement is therefore also counted without it."}], "members": [{"member": "F", "note": "Its own record lists a doubt.", "r²SCAN+rVV10": -1.59, "CCSD(T) on a cluster": -1.57, "HSE06-D3(BJ)": -1.38, "rev-vdW-DF2": -1.43, "RPBE": -0.97, "ωB97M-V": -1.64}, {"member": "Cl", "note": "Its own record lists a doubt.", "r²SCAN+rVV10": -0.76, "HSE06-D3(BJ)": -0.76, "rev-vdW-DF2": -0.69, "RPBE": 0.04, "ωB97M-V": -0.9}], "agreement": {"margin": 0.03, "all methods but CCSD(T) on a cluster and RPBE": {"on_each_member's_sign": {"agree": 2, "disagree": 0}, "on_each_pair's_order": {"agree": 1, "disagree": 0}}, "all methods": {"on_each_member's_sign": {"agree": 1, "disagree": 1}, "on_each_pair's_order": {"agree": 1, "disagree": 0}}, "HSE06-D3(BJ) against r²SCAN+rVV10": {"on_each_member's_sign": {"agree": 2, "disagree": 0}, "on_each_pair's_order": {"agree": 1, "disagree": 0}, "mean_difference": 0.105, "mean_absolute_difference_as_percent_of_the_mean_size": 8.9, "mean_absolute_difference_in_changes_between_members_as_percent_of_their_mean_size": 25.3}, "rev-vdW-DF2 against r²SCAN+rVV10": {"on_each_member's_sign": {"agree": 2, "disagree": 0}, "on_each_pair's_order": {"agree": 1, "disagree": 0}, "mean_difference": 0.115, "mean_absolute_difference_as_percent_of_the_mean_size": 9.8, "mean_absolute_difference_in_changes_between_members_as_percent_of_their_mean_size": 10.8}, "ωB97M-V against r²SCAN+rVV10": {"on_each_member's_sign": {"agree": 2, "disagree": 0}, "on_each_pair's_order": {"agree": 1, "disagree": 0}, "mean_difference": -0.095, "mean_absolute_difference_as_percent_of_the_mean_size": 8.1, "mean_absolute_difference_in_changes_between_members_as_percent_of_their_mean_size": 10.8}, "RPBE against r²SCAN+rVV10": {"on_each_member's_sign": {"agree": 1, "disagree": 1}, "on_each_pair's_order": {"agree": 1, "disagree": 0}, "mean_difference": 0.71, "mean_absolute_difference_as_percent_of_the_mean_size": 60.4, "mean_absolute_difference_in_changes_between_members_as_percent_of_their_mean_size": 21.7}}}]}